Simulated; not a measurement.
{"formula": "Rb3Ac2USe6", "space_group": "C2/m", "property": "magnetic ordering temperature, exchange couplings and magnons", "method": {"name": "r²SCAN+rVV10 fit to collinear orders' energies, with a classical Monte Carlo", "program": "The DFT code and UppASD 6.0.2", "known_error": "Our tests had too few crystals with such spins to give its error."}, "notes": ["These values belong to the calculated collinear order, which may well not be the real one, and another order would have others.", "The couplings are from the energies of collinear orders, with the relaxed crystal held. 10 runs were made, in cells of up to 24 atoms. The k-meshes have 24 to 32 points.", "The Curie–Weiss temperature is much rougher than an ordering temperature, and can have the wrong sign where couplings compete.", "With the same couplings, quantum spins S would have mean-field and Curie–Weiss temperatures (S + 1)/S times as large as these classical ones.", "The remaining notes are on the crystal's structure and ground state.", "A partly filled 5f shell has several states in r²SCAN, and a calculation can end in one that is up to 0.1 eV per atom above the lowest, with another gap and another ranking of the magnetic orders.", "The ground state's moments on uranium are the spins alone, without the orbital moments that spin–orbit coupling brings. The real moments on uranium, and their order, may be quite different, or they may vanish.", "r²SCAN puts the filled 5f levels of uranium too high and the empty ones too low, so the real gap may be much wider than r²SCAN's.", "The ground state's two gaps alone don't show whether spin–orbit coupling has inverted the bands.", "With spin–orbit coupling a gap in r²SCAN+rVV10 is usually too narrow, unless the bands are inverted, so it needn't be nearer the real one than the gap without.", "r²SCAN+rVV10 can choose the wrong magnetic order, or give one to a crystal that really has none."], "caution": "Some of these results are doubtful; see the notes after them.", "structure": {"cell": {"a": 7.803, "b": 13.515, "c": 8.328, "beta": 108.22}, "sites": [["Rb", "2a", 0, 0, 0], ["Rb", "4g", 0, 0.3318, 0], ["Ac", "4h", 0, 0.1665, 0.5], ["U", "2d", 0, 0.5, 0.5], ["Se", "4i", 0.2477, 0, 0.7083], ["Se", "8j", 0.2304, 0.339, 0.7081]], "relaxed_in": "r²SCAN+rVV10", "starting_structure": "a calculated one from the Alexandria database"}, "values": {"curie_temperature_K": null}, "ground_state": {"method": "r²SCAN+rVV10", "program": "dft", "energy_above_hull_meV_per_atom": 7, "magnetic_order": "ferromagnetic", "kind_of_order_is_decided_in_this_method": false}, "notes_on_the_results": {"notes": ["The fit is too poor for any of the figures below to be given as a value. Such a misfit comes from couplings of more than two spins, from orbitals that are filled differently in different orders, or from longer couplings than could be fitted.", "They are fitted to E = −Σ J e·e over pairs of unit vectors, so a positive J favours parallel spins. There are 3 couplings, out to 8.3 Å, which take in those of longer bonds. Of the couplings, 1 is too small to tell from none, and taken as none. The fit misses the energies by 0.05 meV per spin, where those energies span 0.35 meV per spin. The spins are U 3.0 μB, by the orders' net moments. Spin–orbit coupling is left out, and the functional describes the f moments of U badly, so what follows may be far from the truth.", "The chief couplings in meV, each with the first atom's number of such neighbours: U–U +0.07 (6 at 7.80 Å).", "All of one atom's couplings add up to: U +0.43 meV.", "In the model this order is stable against every small turn, so no spiral, canting or other order lies lower.", "In a classical Monte Carlo (UppASD) it orders at 0.81 K, against 1.7 K in mean field. In one direction its order has next to no stiffness, since its layers or chains are hardly coupled or since couplings cancel, and a lone layer or chain of such spins never quite orders. So the Monte Carlo's figure is only an estimate: the temperature at which the order spreads across the finite sample that was simulated, or across one of its layers. Whether and where the real crystal orders would depend on its anisotropy and on quantum fluctuations, which are left out. The Curie–Weiss temperature is +1.7 K for these classical spins.", "Magnons, by UppASD's linear spin-wave theory without anisotropy: their band is 0.43 meV wide, and some spins twist almost freely, at least in one direction, so no stiffness is given for the long waves.", "The remaining notes are on the crystal's structure and ground state.", "The magnetic order is undecided, since the lowest states are too close to rank with confidence.", "The gap depends on the order: in r²SCAN+rVV10 and on the same k-points, another state, with opposed spins and no net moment, has a gap that is 0.06 eV wider."]}, "run_times": {"this_property": ["r²SCAN+rVV10 single point, 9 runs (24 atoms, spin-polarised): from 1.9 min to 33 min (both of those: 24 k-points) on 16 vCPUs, summing to 82 min.", "r²SCAN+rVV10 single point (24 atoms, 32 k-points, spin-polarised): 30 min on 32 vCPUs (Intel Xeon).", "r²SCAN+rVV10 single point, with its SCF unconverged (24 atoms, 32 k-points, spin-polarised): 17 min on 16 vCPUs (Intel Xeon).", "UppASD, classical Heisenberg Monte Carlo temperature scan with the model's ground state and spin waves (1 spin and 3 couplings per cell, supercells of some thousands of spins): 18 s on 16 vCPUs (Intel Xeon).", "Together these used 42 vCPU-hours."]}}